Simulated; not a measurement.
{"formula": "VPO4", "space_group": "Cmcm", "property": "shifts of the vibrations at Γ with pressure", "method": {"name": "harmonic modes at Γ, from force constants by displacements in r²SCAN+U, in cells with 2% less and more volume, with the shape and atoms relaxed, in the same magnetic order", "program": "The DFT code, with our own scripts for the modes and their slopes", "known_error": "We haven't tested a magnet's slopes against measurement, but in 14 insulators without moments, half of 62 measured slopes, all under 10 cm⁻¹ per GPa, were met within 0.4."}, "notes": ["A Grüneisen parameter is −d ln ν/d ln V, and a slope is that times the frequency over the bulk modulus, both at zero pressure and 0 K.", "Polar modes are taken at their transverse frequencies.", "In our tests, two codes' Grüneisen parameters differed by up to 0.15 for lines above 170 cm⁻¹, and mostly by up to 0.4 for those from 90 to 150, and none under 90 was compared.", "The remaining notes are on the crystal's structure and ground state.", "In our tests on oxides, the gap in r²SCAN with a U missed measured ones by 0.5 eV on average, and was about as often too wide as too narrow.", "r²SCAN+U can choose the wrong magnetic order, or give one to a crystal that really has none."], "values": {"highest_mode_slope_cm-1_per_GPa": 3.6, "highest_mode_gruneisen_parameter": 0.35, "least_gruneisen_parameter_of_modes_from_50_cm-1": -0.04, "modes": [{"frequency_cm-1": 196, "symmetry": "B3g", "allowed_in": "Raman", "gruneisen_parameter": 0.77, "slope_cm-1_per_GPa": 1.4, "kinetic_energy_and_motion": "O 67%, P 33%; shifts PO₄ groups"}, {"frequency_cm-1": 205, "symmetry": "B1u", "allowed_in": "infrared", "gruneisen_parameter": 0.58, "slope_cm-1_per_GPa": 1.1, "kinetic_energy_and_motion": "V 60%, O 40%"}, {"frequency_cm-1": 211, "symmetry": "B3u", "allowed_in": "infrared", "gruneisen_parameter": -0.04, "slope_cm-1_per_GPa": -0.1, "kinetic_energy_and_motion": "O 85%; turns PO₄ groups"}, {"frequency_cm-1": 213, "symmetry": "Au", "allowed_in": "neither Raman nor infrared", "gruneisen_parameter": 1.57, "slope_cm-1_per_GPa": 3.1, "kinetic_energy_and_motion": "V 98%"}, {"frequency_cm-1": 216, "symmetry": "B1g", "allowed_in": "Raman", "gruneisen_parameter": 0.34, "slope_cm-1_per_GPa": 0.7, "kinetic_energy_and_motion": "O 99%; turns PO₄ groups"}, {"frequency_cm-1": 255, "symmetry": "Au", "allowed_in": "neither Raman nor infrared", "gruneisen_parameter": 0.65, "slope_cm-1_per_GPa": 1.5, "kinetic_energy_and_motion": "O 99%; turns PO₄ groups"}, {"frequency_cm-1": 275, "symmetry": "B1g", "allowed_in": "Raman", "gruneisen_parameter": 1.37, "slope_cm-1_per_GPa": 3.5, "kinetic_energy_and_motion": "O 67%, P 33%; shifts PO₄ groups"}, {"frequency_cm-1": 280, "symmetry": "B2g", "allowed_in": "Raman", "gruneisen_parameter": 1.67, "slope_cm-1_per_GPa": 4.3, "kinetic_energy_and_motion": "O 100%; turns PO₄ groups"}, {"frequency_cm-1": 283, "symmetry": "B1u", "allowed_in": "infrared", "gruneisen_parameter": 1.27, "slope_cm-1_per_GPa": 3.3, "kinetic_energy_and_motion": "V 60%, O 23%, P 17%"}, {"frequency_cm-1": 297, "symmetry": "Ag", "allowed_in": "Raman", "gruneisen_parameter": 0.53, "slope_cm-1_per_GPa": 1.4, "kinetic_energy_and_motion": "O 72%, P 28%; shifts PO₄ groups"}, {"frequency_cm-1": 330, "symmetry": "B2u", "allowed_in": "infrared", "gruneisen_parameter": 0.63, "slope_cm-1_per_GPa": 1.9, "kinetic_energy_and_motion": "V 78%, O 22%"}, {"frequency_cm-1": 339, "symmetry": "B3u", "allowed_in": "infrared", "gruneisen_parameter": 1.66, "slope_cm-1_per_GPa": 5.2, "kinetic_energy_and_motion": "O 57%, V 42%; stretches V–O"}, {"frequency_cm-1": 413, "symmetry": "B2u", "allowed_in": "infrared", "gruneisen_parameter": 0.34, "slope_cm-1_per_GPa": 1.3, "kinetic_energy_and_motion": "V 60%, O 37%"}, {"frequency_cm-1": 435, "symmetry": "B1u", "allowed_in": "infrared", "gruneisen_parameter": 1.54, "slope_cm-1_per_GPa": 6.1, "kinetic_energy_and_motion": "O 64%, V 36%; stretches V–O"}, {"frequency_cm-1": 436, "symmetry": "B3g", "allowed_in": "Raman", "gruneisen_parameter": 1.16, "slope_cm-1_per_GPa": 4.6, "kinetic_energy_and_motion": "O 91%; turns PO₄ groups"}, {"frequency_cm-1": 464, "symmetry": "Au", "allowed_in": "neither Raman nor infrared", "gruneisen_parameter": 1.29, "slope_cm-1_per_GPa": 5.5, "kinetic_energy_and_motion": "O 99%; bends PO₄ groups"}, {"frequency_cm-1": 468, "symmetry": "Ag", "allowed_in": "Raman", "gruneisen_parameter": 0.26, "slope_cm-1_per_GPa": 1.1, "kinetic_energy_and_motion": "O 96%; bends PO₄ groups"}, {"frequency_cm-1": 480, "symmetry": "B2g", "allowed_in": "Raman", "gruneisen_parameter": 0.66, "slope_cm-1_per_GPa": 2.9, "kinetic_energy_and_motion": "O 100%; bends PO₄ groups"}, {"frequency_cm-1": 509, "symmetry": "B2u", "allowed_in": "infrared", "gruneisen_parameter": 0.7, "slope_cm-1_per_GPa": 3.3, "kinetic_energy_and_motion": "O 79%, V 21%; bends PO₄ groups"}, {"frequency_cm-1": 545, "symmetry": "B2u", "allowed_in": "infrared", "gruneisen_parameter": 0.18, "slope_cm-1_per_GPa": 0.9, "kinetic_energy_and_motion": "O 60%, P 35%; bends PO₄ groups"}, {"frequency_cm-1": 547, "symmetry": "Ag", "allowed_in": "Raman", "gruneisen_parameter": 0.18, "slope_cm-1_per_GPa": 0.9, "kinetic_energy_and_motion": "O 71%, P 29%; bends PO₄ groups"}, {"frequency_cm-1": 550, "symmetry": "B3u", "allowed_in": "infrared", "gruneisen_parameter": 0.45, "slope_cm-1_per_GPa": 2.3, "kinetic_energy_and_motion": "O 55%, P 37%; bends PO₄ groups"}, {"frequency_cm-1": 558, "symmetry": "B1g", "allowed_in": "Raman", "gruneisen_parameter": 0.29, "slope_cm-1_per_GPa": 1.5, "kinetic_energy_and_motion": "O 76%, P 24%; bends PO₄ groups"}, {"frequency_cm-1": 665, "symmetry": "B1u", "allowed_in": "infrared", "gruneisen_parameter": 0.36, "slope_cm-1_per_GPa": 2.2, "kinetic_energy_and_motion": "O 70%, P 22%; bends PO₄ groups"}, {"frequency_cm-1": 680, "symmetry": "B3g", "allowed_in": "Raman", "gruneisen_parameter": 0.47, "slope_cm-1_per_GPa": 2.9, "kinetic_energy_and_motion": "O 84%, P 16%; bends PO₄ groups"}, {"frequency_cm-1": 872, "symmetry": "B1g", "allowed_in": "Raman", "gruneisen_parameter": 0.42, "slope_cm-1_per_GPa": 3.3, "kinetic_energy_and_motion": "O 58%, P 42%; stretches P–O antisymmetrically"}, {"frequency_cm-1": 917, "symmetry": "B3u", "allowed_in": "infrared", "gruneisen_parameter": 0.58, "slope_cm-1_per_GPa": 4.9, "kinetic_energy_and_motion": "O 59%, P 41%; stretches P–O antisymmetrically"}, {"frequency_cm-1": 934, "symmetry": "B2u", "allowed_in": "infrared", "gruneisen_parameter": 0.54, "slope_cm-1_per_GPa": 4.6, "kinetic_energy_and_motion": "O 79%, P 19%; stretches P–O"}, {"frequency_cm-1": 950, "symmetry": "Ag", "allowed_in": "Raman", "gruneisen_parameter": 0.59, "slope_cm-1_per_GPa": 5.1, "kinetic_energy_and_motion": "O 81%, P 19%; stretches P–O"}, {"frequency_cm-1": 1031, "symmetry": "B2u", "allowed_in": "infrared", "gruneisen_parameter": 0.22, "slope_cm-1_per_GPa": 2.1, "kinetic_energy_and_motion": "O 79%, P 20%; stretches P–O"}, {"frequency_cm-1": 1038, "symmetry": "Ag", "allowed_in": "Raman", "gruneisen_parameter": 0.22, "slope_cm-1_per_GPa": 2.1, "kinetic_energy_and_motion": "O 81%, P 19%; stretches P–O"}, {"frequency_cm-1": 1049, "symmetry": "B1u", "allowed_in": "infrared", "gruneisen_parameter": 0.46, "slope_cm-1_per_GPa": 4.4, "kinetic_energy_and_motion": "O 60%, P 40%; stretches P–O antisymmetrically"}, {"frequency_cm-1": 1138, "symmetry": "B3g", "allowed_in": "Raman", "gruneisen_parameter": 0.35, "slope_cm-1_per_GPa": 3.6, "kinetic_energy_and_motion": "O 58%, P 42%; stretches P–O antisymmetrically"}], "bulk_modulus_GPa": 109, "percent_change_of_axes_for_1_percent_of_volume": {"a": 0.05, "b": 0.42, "c": 0.52}}, "structure": {"cell": {"a": 5.25, "b": 7.811, "c": 6.296}, "sites": [["V", "4a", 0, 0, 0], ["P", "4c", 0, 0.3504, 0.25], ["O", "8f", 0, 0.2438, 0.0483], ["O", "8g", 0.2431, 0.4659, 0.25]], "relaxed_in": "r²SCAN+U (U = 1 eV on V)", "starting_structure": "a measured one from the Crystallography Open Database"}, "ground_state": {"method": "r²SCAN+U", "program": "dft", "energy_above_hull_meV_per_atom": 0, "magnetic_order": "antiferromagnetic"}, "notes_on_the_results": {"notes": ["A separate calculation of its harmonic spectrum, by frozen waves, found no imaginary mode at its own wavevectors."]}, "run_times": {"this_property": ["r²SCAN+U relaxation in a fixed cell, 6 runs (24 atoms, 144 k-points, spin-polarised): from 18 s (2 steps) to 29 s (5 steps) on 16 vCPUs (AMD EPYC), summing to 2.3 min.", "r²SCAN+U finite-difference Γ-point phonons with their ground state, 3 runs (24 atoms, 72 k-points, spin-polarised): 4.0 to 7.5 min each on 16 vCPUs (AMD EPYC), summing to 16 min.", "Together these used 4.8 vCPU-hours."]}}